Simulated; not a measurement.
{"formula": "MgVSi2O6", "space_group": "C2/c", "property": "effective masses", "method": {"name": "r²SCAN+U without spin–orbit coupling or phonons, as the bare bands' conductivity masses, averaged over each edge's carriers at 300 K", "program": "The DFT code and BoltzTraP2 26.3.1"}, "notes": ["A carrier's mass is the harmonic mean over directions.", "The distance to the next band is the least at one k-point, among the states within 0.1 eV of the edge.", "The moments are held in their order, which a real crystal may have lost at 300 K. Another order, even of nearly the same energy, can halve or double a heavy mass.", "Values are capped at 50 mₑ. A heavier mass is only rough, and the interpolation's noise can make it far too light.", "These masses can depend strongly on the U, and with the same U two codes differed by a quarter in one of our tests. Real carriers in such a crystal may hop as small polarons, which are left out.", "Coordinates of k are in the reciprocal axes of the conventional cell.", "The remaining notes are on the crystal's structure and ground state.", "In our tests on oxides, the gap in r²SCAN with a U missed measured ones by 0.5 eV on average, and was about as often too wide as too narrow.", "r²SCAN+U can choose the wrong magnetic order, or give one to a crystal that really has none."], "caution": "Some of these results are doubtful; see the notes after them.", "values": {"electron_mass_mₑ": 0.47, "electron_masses_by_direction_mₑ": {"at 2° from the normal to the ab plane": 0.45, "along b": 0.47, "at 2° from a": 0.48}, "electron_density_of_states_mass_mₑ": 0.46, "effective_density_of_conduction_states_at_300_K_per_cm3": 7.8e+18, "conduction_bottom_at": "Γ", "distance_to_the_next_conduction_band_of_its_spin_eV": 1.6, "hole_mass_mₑ": "over 50", "hole_masses_by_direction_mₑ": {"at 6° from a": 37, "along b": "over 50", "at 6° from the normal to the ab plane": "over 50"}, "hole_density_of_states_mass_mₑ": 26, "effective_density_of_valence_states_at_300_K_per_cm3": 3.3e+21, "valence_top_at": "zone-boundary point k = (0, 0, 0.5)", "distance_to_the_next_valence_band_of_its_spin_eV": 0.01}, "structure": {"cell": {"a": 10.124, "b": 8.864, "c": 5.326, "beta": 111.87}, "sites": [["Mg", "4e", 0, 0.263, 0.25], ["V", "4e", 0, 0.9098, 0.25], ["Si", "8f", 0.2056, 0.4102, 0.697], ["O", "8f", 0.1184, 0.2569, 0.6509], ["O", "8f", 0.1226, 0.0982, 0.1743], ["O", "8f", 0.1524, 0.5297, 0.8779]], "relaxed_in": "r²SCAN+U (U = 1 eV on V)", "starting_structure": "a calculated one from the Materials Project"}, "ground_state": {"method": "r²SCAN+U", "program": "dft", "energy_above_hull_meV_per_atom": 21, "magnetic_order": "antiferromagnetic"}, "notes_on_the_results": {"notes": ["Holes, whose edge lies at the zone-boundary point k = (0, 0, 0.5): 37.0 mₑ at 6° from a, 51 along b and 130 at 6° from the normal to the ab plane, with a harmonic mean of 55. Their density-of-states mass, with all bands and valleys, is 26.0 mₑ. At the edge's own wavevector, the next band of its spin lies 0.17 eV lower. Among the states within 0.1 eV of the edge, that vertical distance falls to about 0.01 eV.", "The remaining notes are on the crystal's structure and ground state.", "The crystal's relaxation moved far from the starting structure."], "on_the_method": {"known_error": "We have no test on magnets or on bands as narrow as its holes', whose masses depend strongly on the functional and the U, and whose real carriers often hop as small polarons."}}, "run_times": {"this_property": ["r²SCAN+U single point with band energies, 5 runs (20 atoms, 175 k-points, spin-polarised): from 32 s (bands at 78 k-points) to 79 s (bands at 320 k-points) on 16 vCPUs (AMD EPYC), summing to 4.0 min.", "BoltzTraP2, band interpolation and Boltzmann transport (20 atoms, 8 bands, 253 irreducible k-points): 5 s on 4 vCPUs (AMD EPYC).", "Together these used 64 vCPU-minutes."]}}